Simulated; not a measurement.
{"formula": "BaAu2Ge2", "space_group": "I4/mmm", "property": "optical response and colour of a metal", "method": {"name": "r²SCAN", "program": "dft", "known_error": "In our tests on 21 metals, its reflectance near 633 nm missed the measured one by 4 percentage points in the median, but by 19 to 28 in copper, TiN and AuAl₂, and in an earlier test by 38 in VN."}, "notes": ["The spectrum is that of independent particles, without local fields or spin–orbit coupling. The free electrons' damping isn't calculated, but taken as 0.1 eV. The transitions between bands are smeared by 0.1 eV, and their lifetimes, which would smooth peaks and dips, are left out.", "r²SCAN puts the filled d bands of Au too high, so any transitions from them begin too low, in a true metal by some tenths of an eV.", "The lowest plasmon is taken as the first energy at which ε₁ rises through zero with an ε₂ under 2, or under 5 if that zero is sharp. The strongest peak of energy loss can lie far higher. Over 8 eV ε₁ often grazes zero, so the plasmon can be many eV wide, and another zero could have counted. Its energy hasn't been tested against measurement."], "caution": "The crystal's structure or ground state is in some doubt; see the notes after the results.", "values": {"unscreened_plasma_energy_of_free_electrons_eV": 5.89, "least_unscreened_plasma_energy_over_polarisations_eV": 3.87, "polarisation_of_plasmon_and_onset": "across c", "lowest_plasmon_eV": 11.57, "interband_onset_eV": null, "reflectance_percent": {"450 nm": 53, "550 nm": 55, "633 nm": 59, "650 nm": 60}, "permittivity_at_633_nm": {"ε1": -6.6, "ε2": 8.9}, "interband_ε2": {"0.5 eV": 35, "0.75 eV": 36, "1 eV": 28, "1.25 eV": 17, "1.5 eV": 12, "2 eV": 8.2, "3 eV": 9.8, "5 eV": 5.7}, "plasmonic_quality_−ε1/ε2_at_633_nm": 0.74, "colour_CIELAB": {"L*": 79, "a*": 2, "b*": 3, "C*": 4}, "sunlight_absorbed_by_an_opaque_piece_percent": 36, "daylight_through_a_10_nm_film_percent": 37, "width_of_hyperbolic_range_eV": 0.15, "absorption_of_a_small_sphere_in_water_um2_per_um3": {"400 to 700 nm": 22, "700 to 1350 nm": 5.8}, "mean_interband_ε2_from_800_to_2500_nm": 25}, "structure": {"cell": {"a": 4.674, "c": 10.665}, "sites": [["Ba", "2a", 0, 0, 0], ["Au", "4e", 0, 0, 0.3641], ["Ge", "4d", 0, 0.5, 0.25]], "relaxed_in": "r²SCAN", "starting_structure": "a calculated one from the Alexandria database"}, "ground_state": {"method": "r²SCAN", "program": "dft", "energy_above_hull_meV_per_atom": 47, "magnetic_order": "none"}, "notes_on_the_results": {"notes": ["A reflectance is a flat surface's at normal incidence, and the colour is that of its mirror reflection in daylight. They and ε are means over polarisations. The film is free-standing, and the sunlight is AM1.5G. The sphere is far smaller than the wavelength, and a value for a range is a mean over photon energy.", "The crystal is so anisotropic that the film is calculated from the whole tensor of ε, and not from its mean. The film's value is the daylight that passes through flat grains which are much wider than the wavelength, averaged over all their orientations, for unpolarised light that falls face on. A single crystal 10 nm thick would pass 32 to 41%, depending on its orientation. A film whose grains are far smaller than its thickness would pass 38%, by Bruggeman's effective medium. We haven't tested either model of the grains against a measured film, and grains of a size between them can give a value outside both.", "The free electrons' plasma energy is 5.89 eV (6.7 across c and 3.9 along c). The plasmon is given for light polarised across c, where the crystal conducts best. That polarisation's ε₁ first rises through zero at 5.11 eV, but with an ε₂ of 5.3 that is too damped to count as a plasmon. The lowest zero that is sharp, or has little loss, is the plasmon at 11.57 eV.", "Up to 8 eV, the mean ε₂ of the transitions between bands has a local peak of 11 at 2.8 eV. For light polarised across c, the ε₂ of the transitions between bands is already over 1 at 0.3 eV, the lowest energy that is looked at, so no onset is given. A clear window, in which it stays under 1 just above the plasmon, is looked for only where the plasmon lies under 5 eV.", "At 633 nm, by axis, ε is −13 + 9.8i across c and 5.6 + 7.2i along c. Depending on the polarisation, it reflects 74% across c and 30% along c, a contrast of 44 points.", "Between 0.5 and 5 eV, a small sphere of it in water absorbs with its most prominent peak at 3.56 eV, where its cross-section for each volume is 54 μm² per μm³ and ε is −1.9 + 5.3i for the polarisation that absorbs most. By 5 eV that cross-section has risen further, to 71. The sphere's plasmon needs ε₁ near −3.5 and a small ε₂.", "From 2.07 eV to 2.22 eV the crystal is hyperbolic: ε₁ is negative for one polarisation and positive for another, and in both larger in size than ε₂. The loss matters least at 2.13 eV, where ε is −9.8 + 8.7i across c and 7.7 + 6.9i along c. Its lower end is set by the positive ε₁, and just beyond it ε is 6.7 + 6.8i along c. Its upper end is set by the negative ε₁, and just beyond it ε is −8.4 + 8.5i across c.", "The remaining notes are on the crystal's structure and ground state.", "Another structure of this formula, one built by analogy with a form of BaAu₂Sn₂, in space group P4/nmm, lies 39 meV per atom below the crystal."]}, "run_times": {"this_property": ["r²SCAN single point with independent-particle optics (5 atoms, 512 k-points, 78 bands, k·p interpolation between the k-points): 39 s on 4 vCPUs (AMD EPYC)."]}}